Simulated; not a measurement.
{"formula": "Co2As2O7", "space_group": "C2/m", "property": "relaxed structure and formation energy", "method": {"name": "r²SCAN+U (U = 2.3 eV on Co)", "program": "dft", "known_error": "On oxides and halides with a U in our tests, it missed measured formation enthalpies by 0.03 eV per atom and volumes by 1% on average. Its competing phases and elements may have used any of our builds. Put on one zero, their energies agreed within 0.13 meV per atom in nine of ten, but about one magnetic run in fifty ended in another state."}, "notes": ["A learned potential took the relaxation's first steps, and DFT finished it. No distortion of lower symmetry was looked for, except any that an order of spins or orbitals brings, so the crystal may be unstable against one.", "The hull is built from a list of measured and predicted phases of these elements, in the same method. Most of those were relaxed by a learned potential and then loosely by DFT, which in a few left the potential's cell as it was.", "The energies of the metals with a U, and of O₂, F₂ and Cl₂, each have a shift that is fitted to measured formation enthalpies.", "A label such as O1 counts that element's sites, in the structure's order.", "The formation energy is relative to Co's fitted energy, black As (not its usual form) and O₂'s fitted energy.", "A real form can lie above another if it is made at high pressure or temperature. DFT can also misrank two forms, as r²SCAN puts rutile above anatase, and hcp Co above bcc.", "Its gap is called direct or indirect in the zone of the magnetic cell, which is twice as large as the crystal's primitive cell and folds its bands.", "In our tests on oxides, the gap in r²SCAN with a U missed measured ones by 0.5 eV on average, and was about as often too wide as too narrow.", "r²SCAN+U can choose the wrong magnetic order, or give one to a crystal that really has none."], "caution": "Some of these results are doubtful; see the notes after them.", "structure": {"cell": {"a": 6.603, "b": 8.509, "c": 4.791, "beta": 102.37}, "sites": [["Co", "4g", 0, 0.3079, 0], ["As", "4i", 0.235, 0, 0.4045], ["O", "2c", 0, 0, 0.5], ["O", "4i", 0.399, 0, 0.726], ["O", "8j", 0.2371, 0.1649, 0.2132]], "relaxed_in": "r²SCAN+U (U = 2.3 eV on Co)", "before_relaxation": {"source": "a calculated one from the Materials Project", "space_group": "C2/m", "cell": {"a": 6.596, "b": 8.683, "c": 4.858, "beta": 102.17}, "sites": [["Co", "4g", 0, 0.3082, 0], ["As", "4i", 0.2384, 0, 0.4002], ["O", "2c", 0, 0, 0.5], ["O", "4i", 0.4045, 0, 0.7263], ["O", "8j", 0.2367, 0.166, 0.2084]]}}, "values": {"formation_energy_eV_per_atom": -1.417, "energy_above_hull_meV_per_atom": 22, "band_gap_eV": 2.91, "gap_is_direct": false, "least_direct_gap_eV": 2.95, "density_g_per_cm3": 4.8, "volume_Å3_per_atom": 11.95, "magnetic_order": "antiferromagnetic", "kind_of_order_is_decided_in_this_method": true, "net_moment_μB_per_formula_unit": 0.0, "dimensions_of_bonding": 3, "is_polar": false, "nearest_neighbours_Å": {"As–O": 1.68, "Co–O": 2.07}, "neighbours": {"Co": "6 O (2 at 2.07, 2 at 2.11 and 2 at 2.21 Å)", "As": "4 O (3 at 1.68 and 1 at 1.71 Å) [AsO₄ tetrahedron, angles 101 to 115°]", "O1": "2 As at 1.71 Å (180° apart)", "O2": "1 As at 1.68 Å and 2 Co at 2.11 Å", "O3": "1 As at 1.68 Å and 2 Co at 2.07 and 2.21 Å"}, "shortest_distances_of_other_pairs_Å": {"Co–Co": 3.27}, "lowest_mixture_of_other_formulas": [{"formula": "Co3(AsO4)2", "space_group": "P2_1/c", "share_of_atoms": 0.591, "formation_energy_eV_per_atom": -1.437, "structure_is_from": "the Materials Project"}, {"formula": "CoAs2O6", "space_group": "P-31m", "share_of_atoms": 0.409, "formation_energy_eV_per_atom": -1.44, "structure_is_from": "the Materials Project"}], "energy_above_that_mixture_meV_per_atom": 22}, "measured": ["Measured on Co2As2O7 (P-1): volume 11.81 Å³/atom (295 K, diffraction)."], "notes_on_the_results": {"notes": ["Through its 6 O, Co shares edges with 3 Co, and corners with 6 As. Through its 4 O, As shares corners with 6 Co and 1 As (As–O–As 180°).", "Another structure of this formula, a measured one (COD 2104872) in space group P-1, lies 8 meV per atom below the crystal. That structure has a formation energy of −1.425 eV per atom and 11.9 Å³ per atom, and is listed with 55 atoms in its primitive cell. On its own mesh of k-points, that structure's gap is 2.6 eV in r²SCAN+U (a full calculation may find another magnetic order, and a gap that differs by about 1 eV).", "The relaxed crystal is itself among the listed phases, one from the Materials Project, and the Materials Project or the COD lists a sample in its space group.", "Occupations of the d shells' natural orbitals, out of 1 for each spin, with U = 2.3 eV on Co: Co, majority 1.00 × 2, 0.99 × 3 and minority 0.99 × 2, 0.10, 0.09, 0.04.", "The electrons with a U may settle in several states, and this is the lowest that a search found in this cell."]}, "run_times": {"relaxation_and_ground_state": ["r²SCAN+U single point, 16 runs: from 9 s (22 atoms, 24 k-points, spin-polarised, light settings) to 22 s (22 atoms, 40 k-points, spin-polarised, light settings) on 4 vCPUs (AMD EPYC), summing to 4.0 min.", "r²SCAN+U single point, 6 runs (spin-polarised): from 13 s (11 atoms, 288 k-points) to 29 s (22 atoms, 40 k-points, light settings) on 16 vCPUs (AMD EPYC), summing to 2.0 min.", "r²SCAN+U search for the lowest filling of the orbitals, 2 runs (spin-polarised, light settings): 11 s (22 atoms, 12 k-points) and 74 s (11 atoms, 3×3×3 k-mesh) on 4 vCPUs (AMD EPYC).", "r²SCAN+U relaxation (11 atoms, 80 k-points, spin-polarised, 6 steps): 11 s on 16 vCPUs (AMD EPYC).", "r²SCAN+U single point with band energies, 2 runs (22 atoms, 144 k-points, spin-polarised): 17 s (bands at 28 k-points) and 27 s (bands at 90 k-points) on 16 vCPUs (AMD EPYC).", "Together these used 69 vCPU-minutes."]}}